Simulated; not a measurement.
{"formula": "HfAg", "space_group": "P4/nmm", "property": "relaxed structure and ground state", "method": {"name": "PBE", "program": "VASP 6.6.1", "in_general": "The crystal is relaxed with density functional theory in VASP, a plane-wave PAW code, using PBE, a GGA functional, with spin. DFT starts from a learned potential's guess (PET-MAD or PET-OMat) where that lies near the starting structure, and from the starting structure too where the guess goes far. A few collinear magnetic orders are tried wherever a moment survives, and the relaxation keeps the starting symmetry unless such an order lowers it. All this is at 0 K, for perfectly ordered crystals, without zero-point energy, spin–orbit coupling, a Hubbard U or long-range dispersion forces. VASP gives the energies, forces and stresses, and our own optimiser moves the atoms and the cell, with the stress corrected for the finite cutoff."}, "values": {"volume_Å3_per_atom": 19.68, "density_g_per_cm3": 12.08, "formation_energy_eV_per_atom": -0.124, "band_gap_eV": 0.0, "magnetic_order": "none"}, "structure": {"origin_choice": 2, "cell": {"a": 3.443, "c": 6.641}, "sites": [["Hf", "2c", 0.25, 0.25, 0.1405], ["Ag", "2c", 0.25, 0.25, 0.6161]], "relaxed_in": "PBE", "starting_structure": "a calculated one from the Materials Project", "before_relaxation": {"space_group": "P4/nmm", "origin_choice": 2, "cell": {"a": 3.422, "c": 6.572}, "sites": [["Hf", "2c", 0.25, 0.25, 0.1415], ["Ag", "2c", 0.25, 0.25, 0.6159]]}}, "notes_on_the_results": {"notes": ["Relaxed HfAg: space group P4/nmm, 4 atoms in the primitive cell, 19.68 Å³ per atom, 12.08 g/cm³", "Neighbours: Hf has 6 Ag (4 at 2.92, 1 at 3.16 and 1 at 3.48 Å) and 8 Hf (4 at 3.07 and 4 at 3.44 Å). Ag has 4 Ag at 2.88 Å and 6 Hf (4 at 2.92, 1 at 3.16 and 1 at 3.48 Å) [4 more Ag at 3.44 Å].", "Formation energy: −0.124 eV per atom, from hcp Hf (space group P6_3/mmc) and fcc Ag (space group Fm-3m).", "Magnetism: no moments. No lower state came from starting with parallel or opposed spins.", "Band gap (PBE): none, so it is a metal. The density of states at the Fermi level, averaged over about 0.1 eV, is 0.57 per eV per atom."]}, "run_times": {"this_calculation": ["VASP, PBE single point, 10 runs (light settings): from 12 s (4 atoms, 384 k-points) to 92 s (8 atoms, 192 k-points, spin-polarised) on 16 vCPUs, summing to 6.2 min.", "The learned potential PET-OMat, finite-difference Hessian to precondition DFT's relaxation, 2 runs (4 atoms): 10 to 12 s each on 4 vCPUs (AMD EPYC).", "VASP, PBE relaxation, 2 runs (4 atoms, 2 steps): 34 s (294 k-points) and 53 s (1,352 k-points) on 16 vCPUs (AMD EPYC).", "VASP, PBE single point with band energies (4 atoms, 512 k-points, bands at 152 k-points): 40 s on 16 vCPUs (AMD EPYC).", "Together these used 2.2 vCPU-hours."]}}